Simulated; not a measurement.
{"formula": "YScZn4", "space_group": "F-43m", "property": "optical response and colour of a metal", "method": {"name": "r²SCAN", "program": "dft", "known_error": "In our tests on 21 metals, its reflectance near 633 nm missed the measured one by 4 percentage points in the median, but by 19 to 28 in copper, TiN and AuAl₂, and in an earlier test by 38 in VN."}, "notes": ["The spectrum is that of independent particles, without local fields or spin–orbit coupling. The free electrons' damping isn't calculated, but taken as 0.1 eV. The transitions between bands are smeared by 0.1 eV, and their lifetimes, which would smooth peaks and dips, are left out.", "A reflectance is a flat surface's at normal incidence, and the colour is that of its mirror reflection in daylight. They and ε are means over polarisations. The film is free-standing and has that mean ε, and the sunlight is AM1.5G. The sphere is far smaller than the wavelength, and a value for a range is a mean over photon energy. The dip is the lowest clear local minimum from 390 to 750 nm, and its place is only rough.", "The lowest plasmon is taken as the first energy at which ε₁ rises through zero with an ε₂ under 2, or under 5 if that zero is sharp. The strongest peak of energy loss can lie far higher. Over 8 eV ε₁ often grazes zero, so the plasmon can be many eV wide, and another zero could have counted. Its energy hasn't been tested against measurement."], "values": {"unscreened_plasma_energy_of_free_electrons_eV": 4.16, "lowest_plasmon_eV": 13.46, "interband_onset_eV": null, "reflectance_percent": {"450 nm": 35, "550 nm": 58, "633 nm": 64, "650 nm": 65}, "permittivity_at_633_nm": {"ε1": -9.2, "ε2": 13}, "dip_in_reflectance": {"wavelength_nm": 440, "reflectance_percent": 35}, "interband_ε2": {"0.5 eV": 79, "0.75 eV": 74, "1 eV": 43, "1.25 eV": 28, "1.5 eV": 24, "2 eV": 13, "3 eV": 10, "5 eV": 11}, "plasmonic_quality_−ε1/ε2_at_633_nm": 0.69, "colour_CIELAB": {"L*": 80, "a*": 0, "b*": 22, "C*": 22}, "sunlight_absorbed_by_an_opaque_piece_percent": 37, "daylight_through_a_10_nm_film_percent": 38, "absorption_of_a_small_sphere_in_water_um2_per_um3": {"400 to 700 nm": 23, "700 to 1350 nm": 4.6}, "mean_interband_ε2_from_800_to_2500_nm": 49}, "structure": {"cell": {"a": 7.516}, "sites": [["Y", "4a", 0, 0, 0], ["Sc", "4c", 0.25, 0.25, 0.25], ["Zn", "16e", 0.6246, 0.6246, 0.6246]], "relaxed_in": "r²SCAN", "starting_structure": "a calculated one from the Alexandria database"}, "ground_state": {"method": "r²SCAN", "program": "dft", "energy_above_hull_meV_per_atom": 62, "magnetic_order": "none"}, "notes_on_the_results": {"notes": ["The mean ε₁ first rises through zero at 2.66 eV, but with an ε₂ of 7.4 that is too damped to count as a plasmon. The lowest zero that is sharp, or has little loss, is the plasmon at 13.46 eV.", "Up to 8 eV, the mean ε₂ of the transitions between bands has local peaks of 13 at 3.4 eV and 3.1 at 7.6 eV. It is already over 1 at 0.3 eV, the lowest energy that is looked at, so no onset is given. A clear window, in which it stays under 1 just above the plasmon, is looked for only where the plasmon lies under 5 eV.", "Between 0.5 and 5 eV, a small sphere of it in water absorbs with its most prominent peak at 2.54 eV, where its cross-section for each volume is 34 μm² per μm³ and ε is −1.8 + 7.6i. By 5 eV that cross-section has risen further, to 50. The sphere's plasmon needs ε₁ near −3.5 and a small ε₂.", "The remaining notes are on the crystal's structure and ground state.", "The crystal lies 62 meV per atom above another structure of this formula, one built by analogy with a form of YMgZn₄, in space group P6/mmm."]}, "run_times": {"this_property": ["r²SCAN single point with independent-particle optics (6 atoms, 8×8×8 k-mesh, 80 bands, k·p interpolation between the k-points): 45 s on 4 vCPUs (Intel Xeon)."]}}